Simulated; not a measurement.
{"formula": "SrAg2Si2", "space_group": "I4/mmm", "property": "surface energy and work function", "of": {"face": "(0 0 1)", "termination": "half a plane of Ag, with Si at 1.46 Å beneath it as cut"}, "method": {"name": "r²SCAN on a slab", "program": "dft", "known_error": "In our r²SCAN tests, work functions were 0.2 eV too low on average and up to 0.7 (37 faces of 16 crystals), and five elements' mean surface energies within 21% of measurement; compounds' are untested."}, "notes": ["The surface stress is rough: in our test on one face of a metal, it went from 0.8 to 1.9 N/m with the mesh and the thickness.", "The cut leaves half of one plane on each side, and a face that ends in a whole plane can have very different values.", "The cut breaks 20.8 Ag–Si (2.64 Å), 20.8 Sr–Ag (3.42 Å) and 10.4 Ag–Ag (3.10 Å) bonds per nm², for the two new faces together.", "The slab is bare and stoichiometric. A learned potential (PET-OMat) chose its cut and starting positions, from which r²SCAN relaxed it. A reconstruction may have been missed, and no other thickness was tried."], "values": {"surface_energy_J_per_m2": 1.22, "work_function_eV": 3.99, "tensile_surface_stress_averaged_over_directions_N_per_m": -0.4, "outer_atoms_move_out_from_slab_middle_A": {"Ag": -0.33}}, "structure": {"cell": {"a": 4.386, "c": 10.506}, "sites": [["Sr", "2a", 0, 0, 0], ["Ag", "4d", 0, 0.5, 0.25], ["Si", "4e", 0, 0, 0.3891]], "relaxed_in": "r²SCAN", "starting_structure": "a measured one from the Crystallography Open Database", "slab": {"atoms": 30, "thickness_A": 15.8, "surface_cell": {"a": 6.2, "b": 6.2, "gamma": 90.0}}}, "ground_state": {"method": "r²SCAN", "program": "dft", "energy_above_hull_meV_per_atom": 9, "magnetic_order": "none"}, "notes_on_the_results": {"notes": ["Another cut of this face gives 1.18 J/m², as the mean of its two sides."]}, "run_times": {"this_property": ["The learned potential PET-OMat, first guess at the structure, which DFT may not use (5 atoms): 8 s on 4 vCPUs (Intel Xeon).", "The learned potential PET-OMat, screening and relaxations of candidate slabs, 3 runs (at most 112 atoms): from 23 s (1 face) to 3.4 min (12 faces) on 16 vCPUs, summing to 4.3 min.", "r²SCAN relaxation in a fixed cell, 5 runs (cell with vacuum): from 13 s (15 atoms, 81 k-points, 4 steps) to 54 s (40 atoms, 30 k-points, 4 steps) on 16 vCPUs (AMD EPYC), summing to 3.0 min.", "r²SCAN single point, 6 runs: from 21 s (10 atoms, 1,053 k-points) to 85 s (40 atoms, 63 k-points, cell with vacuum) on 16 vCPUs (AMD EPYC), summing to 4.7 min.", "r²SCAN single point, 4 runs: from 14 s (5 atoms, 13×13×13 k-mesh) to 57 s (5 atoms, 2,025 k-points) on 4 vCPUs (AMD EPYC), summing to 2.5 min.", "Together these used 3.4 vCPU-hours.", "These runs were for 5 cuts of its faces together."]}}